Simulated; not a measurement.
{"formula": "Ba3PuRe2N8", "space_group": "P-3m1", "property": "orbital make-up of the electronic states", "method": {"name": "r²SCAN, with Löwdin's projections of the states", "program": "our DFT code", "known_error": "In our tests on 61 crystals, our DFT code and VASP agreed within 0.05 eV on a centre and 1 point on a share nine times in ten, but another choice of orbitals often changes a share by 10 to 60% of itself, and typically moves a centre by 0.1 eV, or by 0.3 for an early metal's d and 0.7 for a metal's p."}, "notes": ["Our DFT code projects the states on free atoms' orbitals, made orthogonal by Löwdin's method, and our own script averages over energy, so counts and shares are approximate.", "A shell's centre is the mean energy of the middle 80% of its filled states, over all its element's atoms, and its marks are the means around their 10% and 90% points. Its count includes its share of the bonds, so a formally empty shell has one too.", "What a shell has below the lowest energy that is counted, as in the 2s bands of N, O and F, is left out, so its count can be short.", "Energies are from the valence-band top, and states are counted down to −12 eV, or −17 for Ba 5p. A shell may have gaps between its marks, so its centre is a mean and needn't be a level. Weight in a distant band can pull a mark far out, and the centre too.", "In reality the 5f states of Pu are much changed by spin–orbit coupling and by correlation, which are left out, so their figures are only a rough guide.", "The shares of the highest filled and the lowest empty state are means over any states that are degenerate with them. Those within 0.3 eV can differ, since a flatter band nearby can outweigh that state.", "The rest of the states lies in shells that aren't named, such as most elements' outer s, or in no orbital, as between the atoms. Most metals' empty p shells aren't projected on, so their neighbours' counts and shares take in part of that weight.", "The empty d shell of Ba is projected on for the shares, and not for the counts.", "The d shells of Ba and Pu are wide enough to take in part of the neighbours' states, so their weight in the filled states can be too high.", "These states are calculated without spin–orbit coupling, which would split Ba 5p and Re 5d.", "The remaining notes are on the crystal's structure and ground state.", "A partly filled 5f shell has several states in r²SCAN, and a calculation can end in one that is up to 0.1 eV per atom above the lowest, with another gap and another ranking of the magnetic orders.", "r²SCAN puts the filled 5f levels of plutonium too high and the empty ones too low, so the real gap may be much wider than r²SCAN's.", "r²SCAN can choose the wrong magnetic order, or give one to a crystal that really has none."], "caution": "The crystal's structure or ground state is in some doubt; see the notes after the results.", "values": {"filled_shells": {"Ba 5p": {"electrons_per_atom": 5.9, "centre_eV": -12.23, "lower_mark_eV": -13.2, "upper_mark_eV": -11.4}, "Pu 6d": {"electrons_per_atom": 1.7, "centre_eV": -3.43, "lower_mark_eV": -5.0, "upper_mark_eV": -1.7}, "Pu 5f": {"electrons_per_atom": 4.9, "centre_eV": -1.22, "lower_mark_eV": -3.0, "upper_mark_eV": -0.2}, "Re 5d": {"electrons_per_atom": 4.3, "centre_eV": -4.6, "lower_mark_eV": -5.1, "upper_mark_eV": -3.6}, "N 2p": {"electrons_per_atom": 4.1, "centre_eV": -2.67, "lower_mark_eV": -4.9, "upper_mark_eV": -0.8}}, "shares_within_0.3_eV_of_the_valence_band_top_percent": {"Pu 5f": 56, "N 2p": 38, "Ba 5d": 2, "Re 5d": 1, "the rest": 3}, "shares_within_0.3_eV_of_the_conduction_band_bottom_percent": {"Pu 5f": 79, "N 2p": 12, "Re 5d": 4, "Ba 5d": 2, "the rest": 3}, "shares_of_the_highest_filled_state_percent": {"Pu 5f": 58, "N 2p": 38, "Ba 5d": 1, "the rest": 2}, "shares_of_the_lowest_empty_state_percent": {"Pu 5f": 86, "N 2p": 6, "Re 5d": 3, "Ba 5d": 3, "the rest": 3}}, "structure": {"cell": {"a": 6.078, "c": 7.771}, "sites": [["Ba", "1a", 0, 0, 0], ["Ba", "2d", "1/3", "2/3", 0.3281], ["Pu", "1b", 0, 0, 0.5], ["Re", "2d", "1/3", "2/3", 0.7703], ["N", "2d", "1/3", "2/3", 0.9956], ["N", "6i", 0.1708, 0.8292, 0.6856]], "relaxed_in": "r²SCAN", "starting_structure": "a calculated one from the Alexandria database"}, "ground_state": {"method": "r²SCAN", "program": "our DFT code", "energy_above_hull_meV_per_atom": 0, "magnetic_order": "antiferromagnetic", "kind_of_order_is_decided_in_this_method": false}, "notes_on_the_results": {"notes": ["The highest energy at which Ba 5p holds most of the states is −11.74 eV, and the next band begins 6.40 eV above that.", "The remaining notes are on the crystal's structure and ground state.", "The ground state's moments on plutonium are the spins alone, without the orbital moments that spin–orbit coupling brings. The real moments on plutonium, and their order, may be quite different, or they may vanish.", "The magnetic order is undecided, since the lowest states are too close to rank with confidence.", "The gap depends on the order: in r²SCAN and on the same k-points, another state, with a net moment of 4.0 μB per formula unit, has a gap that is 0.14 eV narrower."]}, "run_times": {"this_property": ["Our DFT code, r²SCAN single point with density of states, 2 runs (28 atoms, 60 k-points, 378-point k-mesh for the density of states, spin-polarised): 2.6 to 3.1 min each on 16 vCPUs.", "Of these, the runs added for the analysis of the shells (methods run: r²SCAN) used 50 vCPU-minutes.", "Of these, the runs added for the analysis of the band edges (methods run: r²SCAN) used 42 vCPU-minutes.", "A calculation may also rest on runs that weren't added for it."]}}